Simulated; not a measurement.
{"formula": "C10H24BrN2NaO5", "space_group": "C2", "property": "Bader charges", "method": {"name": "r²SCAN+rVV10, with Bader's analysis of the density", "program": "our DFT code", "known_error": "In our tests on over 100 crystals, our DFT code's and VASP's mean charges of an element differed by 0.01 e in the median, and by about 0.3 e at most, in perchlorates, where our DFT code's match a calculation with all the electrons."}, "notes": ["Sites are numbered by element in the order of the structure's list, and are given only where an element's atoms differ by 0.05 e or more.", "A Bader charge is not an oxidation state: in a salt it's usually smaller, and in an alloy it also counts how the atoms share the space.", "Our own script averages the atoms' charges, and gives any maximum of the density on a bond between two like atoms of a non-metal or metalloid to those atoms.", "The remaining notes are on the crystal's structure and ground state.", "The gap in r²SCAN+rVV10 is typically 20 to 30% too narrow, by our tests."], "structure": {"cell": {"a": 8.939, "b": 6.441, "c": 12.957, "beta": 104.75}, "sites": [["Na", "2a", 0, 0.0001, 0], ["C", "4c", 0.0826, 0.5277, 0.3559], ["C", "4c", 0.0776, 0.7439, 0.7795], ["C", "4c", 0.115, 0.3606, 0.7835], ["C", "4c", 0.1886, 0.5663, 0.6459], ["C", "4c", 0.226, 0.7986, 0.8641], ["O", "2a", 0, 0.6392, 0], ["O", "4c", 0.1549, 0.1922, 0.1282], ["O", "4c", 0.2119, 0.9559, 0.9181], ["N", "4c", 0.0776, 0.5498, 0.7147], ["H", "4c", -0.0138, 0.7247, 0.8205], ["H", "4c", 0.0339, 0.3483, 0.833], ["H", "4c", 0.0477, 0.871, 0.7219], ["H", "4c", 0.092, 0.5506, 0.0206], ["H", "4c", 0.1025, 0.2277, 0.73], ["H", "4c", 0.0858, 0.3892, 0.4048], ["H", "4c", 0.1092, 0.6662, 0.4054], ["H", "4c", 0.1627, 0.5126, 0.3056], ["H", "4c", 0.1776, 0.4252, 0.5982], ["H", "4c", 0.1572, 0.7022, 0.5948], ["H", "4c", 0.2325, 0.3742, 0.8324], ["H", "4c", 0.1957, 0.0818, 0.3022], ["Br", "2b", 0, 0.046, 0.5]], "relaxed_in": "r²SCAN+rVV10", "starting_structure": "a measured one from the Crystallography Open Database"}, "values": {"mean_charges_e": {"Na": 0.9, "C": 0.53, "O": -1.29, "N": -1.04, "H": 0.13, "Br": -0.77}, "charges_of_unlike_sites_e": {"C1": 0.23, "C2": 0.21, "C3": 0.22, "C4": 0.21, "C5": 1.81, "H1": 0.09, "H2": 0.12, "H3": 0.08, "H4": 0.63, "H5": 0.05, "H6": 0.1, "H7": 0.08, "H8": 0.05, "H9": 0.07, "H10": 0.09, "H11": 0.09, "H12": 0.09}, "mean_basin_volumes_Å3": {"Na": 8.7, "C": 7.9, "O": 17.6, "N": 7.3, "H": 5.4, "Br": 40.9}}, "ground_state": {"method": "r²SCAN+rVV10", "program": "our DFT code", "energy_above_hull_meV_per_atom": 121, "magnetic_order": "none"}, "notes_on_the_results": {"notes": ["The remaining notes are on the crystal's structure and ground state.", "Its volume ends 6% smaller than in the measured structure from which it began. The calculation leaves out thermal and zero-point expansion."]}, "run_times": {"this_property": ["Our DFT code, r²SCAN+rVV10 single point with Bader charges (43 atoms, 120 k-points): 25 s on 16 vCPUs (AMD EPYC)."]}}